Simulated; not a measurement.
{"material": "amorphous SiO₂/largely crystalline HfO₂ with an oxide layer of 75% Mg and 25% Pr", "family": "dipole layers between amorphous silica and largely crystalline hafnia", "design": {"dopant": "Mg", "codopant": "Pr", "share": 25}, "added_cations_1e14_per_cm2": {"Mg": 5.44, "Pr": 1.81}, "method": "Learned potentials made this structure. NEP89 quenched the two films, and PET-MAD relaxed them, and then, with every mass set to 25 u, melted the middle of the stack at 5000 K, held it at 3200 K for 4.5 ps, cooled it to 1400 K in 9 ps and then to 100 K, and relaxed it. r²SCAN in our DFT code at 500 eV (PAW, Γ point, dipole correction) then relaxed it for up to 12 steps, towards 0.12 eV/Å. Atoms tagged 0 stayed where the potentials put them, and those tagged 2 moved as one body. The undoped stacks' and crystalline oxides' values were calculated beforehand in our DFT code, with the same PAW files. A threshold shift is the vacuum step of a blank, which is the same stack with a layer of HfO₂, less this stack's. The learned potential is poor for open 4f shells, so it melted La in place of Pr, and only the DFT relaxation tells the two apart. There Pr is trivalent, with its 4f electrons held in the core, so their levels are left out of the gap.", "check_against_measurements": "This method missed its check: for six elements, differences between mean shifts were 0.32 V off, where 0.25 was allowed and predicting no change gives 0.44. That supports a large change's direction, and not its size. The other quantities are unchecked. No measured shift was compared for Pr.", "limits": "There is no silicon channel, gate metal or fixed charge, and the layer was put at the interface by hand. The potentials have no explicit long-range electrostatics. PET-MAD's energies favour large dipoles more than r²SCAN's do, so it probably exaggerates differences between layers. The slab's free faces can set its gap. The melt's height is fixed by an assumed volume for each oxide, which the added thickness mostly repeats.", "note": "This is one small glass. Its step scatters from glass to glass by 0.6 to 1.2 V, depending on the layer, so only the mean of many is a prediction. A state's shares are as our DFT code divides it among the atoms, and another division would give other shares.", "caution": "Some of these results are doubtful; see the notes after them.", "zero_of_the_shifts": "The blank only adds HfO₂ to HfO₂, which should shift nothing, yet its vacuum step lies 0.26 ± 0.05 V from that of the stack with no layer, for an unknown cause. So the zero of these shifts is unsure by about that much, and those from the blank were mostly more negative than the measured ones.", "threshold_shift_of_all_cells_V": {"mean": -0.412, "standard_error": 0.072, "cells": 128, "mean_from_the_stack_with_no_layer": -0.147}, "r2SCAN": {"vacuum_step_hafnia_less_silica_eV": -0.116, "slab_gap_eV": 2.633, "highest_filled_state_shares": {"O": 0.95, "Si": 0.0, "Hf": 0.04, "Pr": 0.01, "Mg": 0.0}, "lowest_empty_state_shares": {"O": 0.55, "Si": 0.44, "Hf": 0.0, "Pr": 0.0, "Mg": 0.0}, "threshold_shift_V": -1.883, "largest_force_left_eV_per_angstrom": 0.118, "dopants": {"Mg": {"effective_coordination_number": 4.37, "oxygen_bond_angstrom": 2.018, "share_of_its_oxygens_on_Si": 0.55, "share_of_its_oxygens_on_Hf": 0.55}, "Pr": {"effective_coordination_number": 5.52, "oxygen_bond_angstrom": 2.412, "share_of_its_oxygens_on_Si": 0.75, "share_of_its_oxygens_on_Hf": 0.42}}, "Si_O_Si_bridges": 39, "oxygens_on_one_Si": 17, "O_O_bonds": 0}, "HSE06_on_that_structure": {"vacuum_step_hafnia_less_silica_eV": -0.164, "slab_gap_eV": 3.661}, "structure_from_the_learned_potentials": {"cell_angstrom": [10.5, 10.5, 28.0], "elements": "O O O O Si O O Si O O O Si O O Si O O Si O O O O O O O O O O Si O Si O Si O O Si O Si O O O O Si O Si O O Si O O Si Si Si O O Si O O O O O Si Si O Si Si O Si Si Si O O O O O O O O O O O Hf Hf O Hf Hf O O O O O O O O O O O O O Hf O Hf O Hf O O O Hf O O O O Hf O O O O O Hf O Hf O Hf Hf Hf Hf Hf Hf Hf Hf O O O Hf Hf O O Hf O O O Hf O Hf O Pr O O Pr Mg O O Mg O Mg O O O Mg Mg Mg", "tags": "10111101010011110011001101001001100010001001010101010111000000010100100111211111222121211122212122222212121112221111221211211111212212222222111211111111111111111", "positions_angstrom": [[0.646, 1.542, 9.948], [8.316, 8.392, 5.357], [7.894, 7.149, 14.605], [3.05, 1.459, 11.445], [2.388, 2.7, 12.326], [7.778, 4.71, 13.469], [6.318, 6.711, 5.178], [4.614, 4.817, 11.25], [1.421, 1.264, 5.432], [9.051, 2.114, 11.647], [6.534, 1.057, 5.857], [5.37, 5.598, 5.87], [7.001, 10.203, 12.75], [4.067, 5.351, 9.748], [0.561, 9.14, 12.738], [9.973, 6.128, 13.461], [9.181, 1.003, 5.498], [1.27, 0.757, 8.729], [1.198, 8.198, 13.868], [7.28, 2.01, 13.763], [0.269, 9.429, 5.633], [5.67, 9.144, 5.665], [1.911, 4.996, 14.103], [3.592, 7.781, 8.652], [2.613, 5.385, 7.473], [7.797, 10.401, 15.183], [7.86, 4.992, 8.034], [8.038, 2.604, 7.215], [8.394, 6.18, 13.388], [3.978, 0.631, 5.633], [2.709, 4.539, 6.089], [9.316, 6.285, 9.9], [6.686, 0.524, 14.168], [3.137, 3.019, 6.386], [5.168, 0.045, 7.93], [8.206, 8.943, 8.257], [1.922, 9.744, 9.133], [0.126, 0.5, 6.016], [1.202, 4.577, 5.497], [2.591, 0.856, 7.802], [0.992, 3.264, 11.703], [9.595, 8.329, 7.678], [6.825, 8.054, 5.94], [7.887, 6.99, 11.971], [2.78, 1.459, 6.301], [3.509, 3.915, 12.176], [8.992, 4.563, 5.695], [8.945, 7.555, 10.828], [10.44, 6.802, 5.704], [5.495, 8.293, 14.298], [10.389, 5.257, 6.177], [3.128, 10.35, 11.65], [3.793, 6.082, 8.314], [1.65, 9.745, 11.709], [9.569, 3.698, 9.804], [6.391, 7.342, 15.24], [3.939, 5.173, 5.201], [8.042, 10.459, 7.692], [7.034, 8.044, 7.568], [0.086, 0.824, 7.628], [4.993, 6.322, 7.27], [9.786, 8.22, 6.063], [7.77, 4.099, 6.685], [8.141, 8.667, 9.88], [9.235, 4.966, 8.904], [3.566, 9.412, 8.87], [6.305, 4.276, 6.026], [5.329, 0.082, 6.307], [10.296, 2.654, 10.798], [7.97, 1.132, 6.58], [10.423, 5.112, 7.812], [2.703, 0.235, 15.684], [5.967, 4.02, 11.165], [3.053, 6.818, 15.459], [5.709, 7.101, 22.768], [9.815, 7.05, 19.154], [4.551, 3.42, 19.206], [7.115, 3.541, 19.144], [4.638, 0.089, 19.189], [6.605, 7.949, 16.71], [8.472, 1.85, 21.005], [1.752, 8.846, 22.394], [4.338, 0.098, 21.295], [7.515, 2.016, 17.067], [9.585, 3.6, 21.294], [6.423, 5.361, 18.791], [5.75, 5.344, 20.812], [2.236, 2.237, 17.715], [5.696, 5.887, 15.029], [9.478, 8.883, 17.173], [8.151, 7.096, 22.82], [2.899, 0.097, 22.818], [3.223, 5.348, 21.006], [10.308, 1.235, 16.648], [0.458, 7.099, 22.766], [7.712, 5.326, 17.193], [5.709, 3.597, 22.769], [0.501, 8.846, 20.809], [2.899, 3.597, 22.822], [1.751, 5.347, 22.394], [8.15, 0.097, 22.818], [7.004, 8.846, 22.395], [1.668, 10.4, 18.619], [1.752, 1.845, 22.394], [2.33, 5.098, 17.843], [0.5, 5.348, 20.808], [9.688, 0.215, 19.118], [0.278, 8.882, 18.694], [4.521, 7.202, 19.184], [3.222, 1.849, 21.005], [8.474, 8.847, 21.005], [8.471, 5.348, 21.004], [0.875, 6.443, 14.833], [1.693, 7.526, 18.222], [4.21, 3.708, 15.32], [4.602, 6.109, 12.299], [8.15, 3.599, 22.822], [5.75, 1.839, 20.812], [3.44, 6.938, 17.5], [0.499, 1.838, 20.81], [3.848, 5.376, 14.198], [7.064, 10.392, 18.416], [7.002, 1.846, 22.396], [5.891, 8.735, 18.627], [3.331, 0.31, 17.634], [0.465, 5.504, 18.465], [0.471, 1.758, 18.548], [3.703, 3.658, 17.463], [4.337, 3.599, 21.298], [6.18, 1.854, 18.698], [2.899, 7.097, 22.819], [5.75, 8.845, 20.812], [4.741, 1.835, 17.154], [9.588, 0.098, 21.293], [7.002, 5.347, 22.396], [3.222, 8.847, 21.005], [0.459, 3.599, 22.764], [4.337, 7.099, 21.295], [5.71, 0.098, 22.768], [0.458, 0.098, 22.766], [10.438, 6.016, 16.583], [8.52, 0.241, 16.99], [7.167, 7.236, 19.051], [9.588, 7.098, 21.293], [3.918, 9.73, 12.881], [7.001, 3.855, 15.67], [5.211, 0.593, 14.723], [10.283, 3.638, 18.918], [5.69, 8.427, 12.02], [0.968, 0.881, 14.971], [10.401, 10.423, 13.509], [4.106, 9.743, 10.396], [8.469, 7.146, 17.385], [4.897, 5.345, 17.427], [3.775, 1.816, 14.953], [2.184, 2.113, 13.808], [10.029, 8.396, 11.675], [4.153, 8.92, 17.148], [4.019, 9.433, 14.899], [7.41, 3.268, 12.204], [8.763, 0.667, 12.855]]}, "structure_after_r2SCAN": {"cell_angstrom": [10.5, 10.5, 28.0], "elements": "O O O O Si O O Si O O O Si O O Si O O Si O O O O O O O O O O Si O Si O Si O O Si O Si O O O O Si O Si O O Si O O Si Si Si O O Si O O O O O Si Si O Si Si O Si Si Si O O O O O O O O O O O Hf Hf O Hf Hf O O O O O O O O O O O O O Hf O Hf O Hf O O O Hf O O O O Hf O O O O O Hf O Hf O Hf Hf Hf Hf Hf Hf Hf Hf O O O Hf Hf O O Hf O O O Hf O Hf O Pr O O Pr Mg O O Mg O Mg O O O Mg Mg Mg", "tags": "10111101010011110011001101001001100010001001010101010111000000010100100111211111222121211122212122222212121112221111221211211111212212222222111211111111111111111", "positions_angstrom": [[0.653, 1.542, 9.941], [8.316, 8.392, 5.357], [8.069, 7.174, 14.508], [3.156, 1.499, 11.308], [2.534, 2.756, 12.203], [7.886, 4.738, 13.353], [6.318, 6.711, 5.178], [4.768, 4.844, 11.134], [1.421, 1.264, 5.432], [9.217, 2.165, 11.748], [6.534, 1.057, 5.857], [5.37, 5.598, 5.87], [7.034, 10.358, 12.506], [4.1, 5.308, 9.682], [0.678, 9.169, 12.6], [10.09, 6.146, 13.223], [9.181, 1.003, 5.498], [1.27, 0.757, 8.729], [1.334, 8.189, 13.671], [7.13, 2.157, 13.621], [0.269, 9.429, 5.633], [5.67, 9.144, 5.665], [2.05, 4.992, 13.901], [3.575, 7.766, 8.627], [2.613, 5.385, 7.473], [8.024, 10.565, 14.808], [7.86, 4.992, 8.034], [8.038, 2.604, 7.215], [8.509, 6.201, 13.28], [3.978, 0.631, 5.633], [2.709, 4.539, 6.089], [9.336, 6.305, 9.86], [6.718, 0.61, 13.959], [3.137, 3.019, 6.386], [5.168, 0.045, 7.93], [8.206, 8.943, 8.257], [1.904, 9.713, 9.064], [0.126, 0.5, 6.016], [1.202, 4.577, 5.497], [2.591, 0.856, 7.802], [1.167, 3.362, 11.546], [9.595, 8.329, 7.678], [6.825, 8.054, 5.94], [7.932, 7.052, 11.918], [2.78, 1.459, 6.301], [3.707, 3.919, 12.071], [8.992, 4.563, 5.695], [8.998, 7.584, 10.785], [10.44, 6.802, 5.704], [5.673, 8.343, 14.069], [10.389, 5.257, 6.177], [3.217, 10.395, 11.564], [3.793, 6.082, 8.314], [1.745, 9.788, 11.564], [9.571, 3.704, 9.817], [6.53, 7.398, 15.042], [3.939, 5.173, 5.201], [8.042, 10.459, 7.692], [7.034, 8.044, 7.568], [0.086, 0.824, 7.628], [4.993, 6.322, 7.27], [9.786, 8.22, 6.063], [7.77, 4.099, 6.685], [8.13, 8.682, 9.866], [9.235, 4.966, 8.904], [3.546, 9.397, 8.828], [6.305, 4.276, 6.026], [5.329, 0.082, 6.307], [10.387, 2.703, 10.808], [7.97, 1.132, 6.58], [10.423, 5.112, 7.812], [2.782, 0.223, 15.476], [6.139, 4.094, 10.976], [3.167, 6.869, 15.221], [5.773, 7.15, 22.506], [9.887, 7.102, 18.882], [4.569, 3.43, 18.958], [7.14, 3.582, 18.844], [4.716, 0.132, 18.93], [6.71, 8.064, 16.487], [8.536, 1.899, 20.743], [1.816, 8.896, 22.132], [4.402, 0.147, 21.032], [7.545, 2.025, 16.79], [9.649, 3.649, 21.032], [6.509, 5.436, 18.541], [5.814, 5.393, 20.55], [2.283, 2.28, 17.414], [5.809, 5.962, 14.831], [9.573, 8.941, 16.894], [8.215, 7.145, 22.558], [2.963, 0.146, 22.556], [3.287, 5.397, 20.744], [10.365, 1.309, 16.413], [0.522, 7.148, 22.504], [7.806, 5.411, 16.978], [5.773, 3.646, 22.507], [0.565, 8.895, 20.547], [2.963, 3.646, 22.56], [1.815, 5.396, 22.132], [8.214, 0.146, 22.556], [7.068, 8.895, 22.133], [1.732, 10.462, 18.399], [1.816, 1.894, 22.132], [2.405, 5.146, 17.622], [0.564, 5.397, 20.546], [9.744, 0.271, 18.838], [0.347, 8.933, 18.436], [4.604, 7.238, 18.927], [3.286, 1.898, 20.743], [8.538, 8.896, 20.743], [8.535, 5.398, 20.742], [1.003, 6.433, 14.607], [1.757, 7.593, 17.937], [4.368, 3.736, 15.084], [4.746, 6.163, 12.127], [8.214, 3.648, 22.559], [5.814, 1.888, 20.55], [3.506, 6.975, 17.274], [0.563, 1.888, 20.548], [3.984, 5.412, 14.001], [7.151, 10.439, 18.174], [7.066, 1.895, 22.134], [5.971, 8.795, 18.388], [3.387, 0.346, 17.406], [0.526, 5.541, 18.214], [0.545, 1.81, 18.304], [3.762, 3.698, 17.23], [4.401, 3.648, 21.036], [6.234, 1.88, 18.436], [2.963, 7.146, 22.557], [5.814, 8.894, 20.549], [4.784, 1.873, 16.9], [9.652, 0.147, 21.031], [7.066, 5.396, 22.134], [3.286, 8.896, 20.742], [0.523, 3.648, 22.502], [4.401, 7.148, 21.033], [5.774, 0.148, 22.505], [0.522, 0.147, 22.504], [10.543, 6.017, 16.321], [8.602, 0.294, 16.736], [7.252, 7.312, 18.822], [9.652, 7.147, 21.03], [4.011, 9.758, 12.771], [7.001, 3.906, 15.474], [5.313, 0.5, 14.651], [10.348, 3.686, 18.67], [5.802, 8.529, 11.83], [1.088, 0.941, 14.816], [10.56, 10.441, 13.39], [4.15, 9.762, 10.301], [8.555, 7.217, 17.158], [4.984, 5.366, 17.183], [3.929, 1.805, 14.801], [2.318, 2.152, 13.668], [10.111, 8.455, 11.542], [4.228, 8.947, 16.914], [4.101, 9.364, 14.758], [7.512, 3.3, 12.078], [8.871, 0.642, 12.889]]}, "notes_on_the_results": {"known_limit": "Where our DFT code holds a lanthanide's 4f shell in the core, it uses pslibrary's PAW files with an added f projector. That projector was set by agreement with VASP, so a repeat in VASP isn't wholly independent. "}, "run_times": ["melt and quench of 2 cells with the learned potential PET-MAD, 64 runs (161 atoms): 2,188 to 4,863 s each on 4 vCPUs (AMD EPYC, Intel Xeon).", "r²SCAN relaxation in our DFT code, 128 runs (161 atoms): 121 to 919 s each on 16 vCPUs (AMD EPYC, Intel Xeon).", "HSE06 single point in our DFT code, 4 runs (161 atoms): 596 to 662 s each on 16 vCPUs (AMD EPYC)."]}